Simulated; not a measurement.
{"formula": "YPdAs2", "space_group": "P4/nmm", "property": "relaxed structure and formation energy", "method": {"name": "r²SCAN", "program": "dft", "known_error": "On compounds other than oxides and halides in our tests, it missed measured formation enthalpies by 0.06 eV per atom and volumes by 1.6% on average. Its competing phases and elements may have used any of our builds. Put on one zero, their energies agreed within 0.13 meV per atom in nine of ten, but about one magnetic run in fifty ended in another state."}, "notes": ["A learned potential took the relaxation's first steps, and DFT finished it. No distortion of lower symmetry was looked for, except any that an order of spins or orbitals brings, so the crystal may be unstable against one.", "The hull is built from a list of measured and predicted phases of these elements, in the same method. Most of those were relaxed by a learned potential and then loosely by DFT, which in a few left the potential's cell as it was.", "In our tests the cohesive energies of 22 transition metals missed by 0.4 eV per atom on average, and a compound carries its elements' errors in proportion.", "The states at the Fermi level are averaged over about 0.1 eV.", "A label such as As1 counts that element's sites, in the structure's order.", "The formation energy is relative to hcp Y (ferromagnetic in r²SCAN, unlike the real metal; the moments lower that metal by about 40 meV per Y atom), fcc Pd (ferromagnetic in r²SCAN, unlike the real metal; the moments lower that metal by about 10 meV per Pd atom) and black As (not its usual form).", "Our list of phases has no other structure of this formula, so none was compared."], "values": {"formation_energy_eV_per_atom": -0.962, "energy_above_hull_meV_per_atom": 126, "cohesive_energy_eV_per_atom": 4.45, "band_gap_eV": 0.0, "states_at_fermi_level_per_eV_per_atom": 0.73, "unenhanced_sommerfeld_coefficient_mJ_per_K2_per_mol_of_atoms": 1.72, "density_g_per_cm3": 7.29, "volume_Å3_per_atom": 19.64, "magnetic_order": "none", "dimensions_of_bonding": 3, "is_polar": false, "nearest_neighbours_Å": {"Pd–As": 2.56, "As–As": 2.85, "Y–As": 3.02}, "neighbours": {"Y": "8 As (4 at 3.02 and 4 at 3.03 Å) and 4 Pd at 3.28 Å", "Pd": "4 As at 2.56 Å, 4 Pd at 2.85 Å and 4 Y at 3.28 Å [PdAs₄ tetrahedron, angles 104 to 112°]", "As1": "4 As at 2.85 Å and 4 Y at 3.02 Å", "As2": "4 Pd at 2.56 Å and 4 Y at 3.03 Å"}, "lowest_mixture_of_other_formulas": [{"formula": "YAs", "space_group": "Fm-3m", "share_of_atoms": 0.5, "formation_energy_eV_per_atom": -1.816, "structure_is_from": "the Materials Project"}, {"formula": "PdAs2", "space_group": "Pa-3", "share_of_atoms": 0.273, "formation_energy_eV_per_atom": -0.345, "structure_is_from": "the Materials Project"}, {"formula": "Pd7As3", "space_group": "R-3", "share_of_atoms": 0.227, "formation_energy_eV_per_atom": -0.376, "structure_is_by_analogy": true}], "energy_above_that_mixture_meV_per_atom": 126}, "structure": {"origin_choice": 2, "cell": {"a": 4.031, "c": 9.669}, "sites": [["Y", "2c", 0.25, 0.25, 0.2677], ["Pd", "2a", 0.75, 0.25, 0], ["As", "2b", 0.75, 0.25, 0.5], ["As", "2c", 0.25, 0.25, 0.8369]], "relaxed_in": "r²SCAN", "before_relaxation": {"source": "a calculated one from the Alexandria database", "space_group": "P4/nmm", "origin_choice": 2, "cell": {"a": 4.077, "c": 9.574}, "sites": [["Y", "2c", 0.25, 0.25, 0.2655], ["Pd", "2a", 0.75, 0.25, 0], ["As", "2b", 0.75, 0.25, 0.5], ["As", "2c", 0.25, 0.25, 0.833]]}}, "notes_on_the_results": {"notes": ["Through its 8 As, Y shares faces with 4 Y, edges with 4 Y and 4 Pd, and corners with 4 Y and 8 Pd. Through its 4 As, Pd shares edges with 4 Y and 4 Pd, and corners with 8 Y and 4 Pd (Pd–As–Pd 104°).", "No lower state came from starting with parallel or opposed spins."]}, "run_times": {"relaxation_and_ground_state": ["The learned potential PET-MAD, first guess at the structure, which DFT may not use (8 atoms): 14 s on 4 vCPUs (AMD EPYC).", "r²SCAN single point, 15 runs: from 6 s (8 atoms, 196 k-points, light settings) to 32 s (16 atoms, 98 k-points, spin-polarised, light settings) on 4 vCPUs, summing to 3.7 min.", "r²SCAN single point, 3 runs (16 atoms, spin-polarised, light settings): from 9 s (128 k-points) to 16 s (100 k-points) on 16 vCPUs, summing to 39 s.", "r²SCAN relaxation (8 atoms, 256 k-points, 8 steps): 51 s on 4 vCPUs (Intel Xeon).", "r²SCAN single point with band energies (8 atoms, 294 k-points, bands at 148 k-points): 15 s on 4 vCPUs (Intel Xeon).", "Together these used 31 vCPU-minutes."]}}